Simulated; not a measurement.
{"formula": "SrLaMgIn", "space_group": "P4mm", "property": "Bader charges", "method": {"name": "r²SCAN, with Bader's analysis of the density", "program": "our DFT code", "known_error": "In our tests on over 100 crystals, our DFT code's and VASP's mean charges of an element differed by 0.01 e in the median, and by about 0.3 e at most, in perchlorates, where our DFT code's match a calculation with all the electrons."}, "notes": ["A Bader charge is not an oxidation state: in a salt it's usually smaller, and in an alloy it also counts how the atoms share the space.", "Our own script averages the atoms' charges, and gives any maximum of the density on a bond between two like atoms of a non-metal or metalloid to those atoms.", "Electrons between the atoms, as in an electride, count as an atom's unless the density has a maximum there."], "structure": {"cell": {"a": 4.044, "c": 8.119}, "sites": [["Sr", "1a", 0, 0, 0], ["La", "1a", 0, 0, 0.484], ["Mg", "1b", 0.5, 0.5, 0.7272], ["In", "1b", 0.5, 0.5, 0.2577]], "relaxed_in": "r²SCAN", "starting_structure": "a calculated one from the Alexandria database"}, "values": {"mean_charges_e": {"Sr": 1.22, "La": 0.99, "Mg": -0.72, "In": -1.49}, "mean_basin_volumes_Å3": {"Sr": 23.4, "La": 29.8, "Mg": 36.4, "In": 43.2}}, "ground_state": {"method": "r²SCAN", "program": "our DFT code", "energy_above_hull_meV_per_atom": 75, "magnetic_order": "none"}, "run_times": {"this_property": ["Our DFT code, r²SCAN single point with Bader charges (4 atoms, 1,620 k-points): 37 s on 4 vCPUs (Intel Xeon)."]}}